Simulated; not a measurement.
{"formula": "Na2V(CO3)(PO4)", "space_group": "P2_1", "property": "refractive index and optical absorption", "method": {"name": "r²SCAN+U by independent particles, moved to HSE06's gap, without excitons, local fields, phonons or spin–orbit coupling", "program": "dft", "known_error": "We have no test on magnets, and in our tests on 54 other crystals with direct gaps over 1.2 eV, it missed the refractive index measured below the gap by 3% on average."}, "notes": ["In a magnet one shift for all transitions is crude, and those within an ion's own shell, which colour many such crystals, are missing.", "The onsets share the error of HSE06's gap. In our tests on seven magnetic oxides of Ti or V, HSE06's gap was 0.9 to 2.2 eV wider than the measured one.", "Coordinates of k are in the reciprocal axes of the conventional cell.", "The remaining notes are on the crystal's structure and ground state.", "In our tests on oxides, the gap in r²SCAN with a U missed measured ones by 0.5 eV on average, and was about as often too wide as too narrow.", "r²SCAN+U can choose the wrong magnetic order, or give one to a crystal that really has none."], "caution": "The crystal's structure or ground state is in some doubt; see the notes after the results.", "values": {"refractive_index_at_long_wavelengths": 1.61, "electronic_permittivity": 2.61, "refractive_index_at_589_nm": 1.64, "refractive_index_at_589_nm_by_polarisation": {"along b": 1.61, "at 24° from a": 1.61, "at 22° from c": 1.69}, "birefringence_at_long_wavelengths": 0.08, "birefringence_at_589_nm": 0.081, "abbe_number": 39, "onset_of_direct_absorption_at_1_per_μm_eV": 3.44, "onset_above_band_gap_eV": 0.16, "onset_of_direct_absorption_at_10_per_μm_eV": 5.27, "direct_absorption_at_589_nm_per_μm": 0, "efficiency_of_an_ideal_solar_cell_0.5_μm_thick_by_direct_absorption_percent": 1.2}, "structure": {"cell": {"a": 5.186, "b": 6.395, "c": 8.935, "beta": 91.69}, "sites": [["Na", "2a", 0.2198, 0, 0.0834], ["Na", "2a", 0.2564, 0.2564, 0.7291], ["V", "2a", 0.2148, 0.4688, 0.3381], ["C", "2a", 0.2904, 0.4776, 0.0683], ["P", "2a", 0.2834, 0.9752, 0.424], ["O", "2a", 0.0583, 0.477, 0.121], ["O", "2a", 0.1223, 0.9857, 0.5644], ["O", "2a", 0.2089, 0.7861, 0.3234], ["O", "2a", 0.2297, 0.1652, 0.3207], ["O", "2a", 0.332, 0.459, 0.9314], ["O", "2a", 0.4291, 0.4614, 0.5328], ["O", "2a", 0.4742, 0.4932, 0.1702]], "relaxed_in": "r²SCAN+U (U = 1 eV on V)", "starting_structure": "a calculated one from the Materials Project"}, "ground_state": {"method": "r²SCAN+U", "program": "dft", "energy_above_hull_meV_per_atom": 18, "magnetic_order": "ferromagnetic", "kind_of_order_is_decided_in_this_method": false}, "notes_on_the_results": {"notes": ["Every transition is moved up by 1.68 eV, which makes the least direct gap 3.43 eV, as in HSE06. The band gap in HSE06 is 3.28 eV, and without phonons nothing is absorbed between the two.", "The transition across r²SCAN+U's least direct gap, at the zone-boundary point k = (0, 0, 0.5), is forbidden or nearly so: its Kane energy 2|p|²/m is under 0.01 eV. No transition at that point up to 3.0 eV higher has a mean Kane energy of 1 eV.", "The polarisations' onsets lie close together: their spread, from where one reaches 1 per μm to where all do, is 0.08 eV.", "Up to 10 eV, the mean ε₂, smoothed by 0.1 eV, has peaks of 0.54 at 5.4 eV, 1.3 at 7.2 eV, 2.3 at 8.4 eV and 3.3 at 9.6 eV.", "The remaining notes are on the crystal's structure and ground state.", "Another structure of this formula, one from the Materials Project in space group P2_1/m, lies 9 meV per atom below the crystal.", "The magnetic order is undecided, since the lowest states are too close to rank with confidence."]}, "run_times": {"this_property": ["HSE06 single point with band energies (24 atoms, 24 k-points, bands at 4 k-points, spin-polarised): 1.7 min on 16 vCPUs (Intel Xeon).", "r²SCAN+U single point with independent-particle optics (24 atoms, 140 k-points, 161 bands, k·p interpolation between the k-points, spin-polarised): 4.0 min on 16 vCPUs (Intel Xeon).", "r²SCAN+U single point with independent-particle optics (24 atoms, 140 k-points, 1 k-point for the optics, 44 empty bands, spin-polarised): 2.7 min on 16 vCPUs (Intel Xeon).", "Together these used 2.2 vCPU-hours."]}}